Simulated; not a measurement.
{"material": "amorphous Ta₀.₉Ga₀.₁O₂.₄ on 4H-SiC", "family": "amorphous insulators on GaN and silicon carbide", "design": {"channel": "4H-SiC", "host": "Ta", "guest": "Ga", "share": 0.1, "nitrogen": 0}, "what": "one cell of amorphous Ta₀.₉Ga₀.₁O₂.₄", "formula": "Ga3Ta27O72", "method": "Quenched from the melt with the learned potential PET-MAD, which also gave the vibrations, and relaxed with its cell in r²SCAN (our DFT code). The gap with vibrations is from one snapshot, so its difference from the gap at rest is noisy. A gap is at Γ. It passes over one filled level for every 20 anions, and up to as many empty ones that are spread over fewer than ten atoms. The optical permittivity is from r²SCAN in VASP.", "check_against_measurements": {"summary": "Barriers for holes were compared with 18 photoemission values from three groups, mostly of simple oxides on GaN. A change of insulator within one group's values was 0.63 eV off, against 1.03 eV for predicting no change, but among the metal oxides alone it was hardly better than predicting no change. Barriers for electrons failed the same check (1.6 eV off, no better than no change), and oxynitrides, the interface's own dipole and the other properties are unchecked.", "properties": {"barrier for holes": {"bar": "missed, with an error in a change of 0.63 eV, where 0.5 was allowed and predicting no change gives 1.03", "least_change_taken_as_resolved": "0.65 eV"}}, "failed": {"barrier for electrons": "an error in a change of 1.63 eV, against a bar of 0.50 and 1.60 for predicting no change"}}, "known_limit": "Against 12 measured cases on GaN and SiC, ten of this method's conduction edges were within about 0.8 eV, as often high as low. MgO's was about 3 eV too low, and that of an oxide of Al and Ti 1.5 eV too high. So a change in the barrier for electrons between insulators was no better than predicting none.", "caveats": ["By our own rule, a cell is partly crystallised if its cations' strongest Bragg peak is over half a perfect crystal's. Glassy ones have 0.15 to 0.4 of it, and some lie between.", "The hybrid's gaps of these glasses can miss those of real films by about 2 eV either way. Silica's is 9.9 eV against a measured 8.9 (Afanas'ev and Stesmans, 2000), and MgO's barriers on GaN are 2.3 eV for holes and 0.1 for electrons, against a measured 1.2 and 2.8 (Supardan and colleagues, 2019)."], "quench_ps": 13.8, "partly_crystallised": false, "density_g_cm3": 6.787, "optical_permittivity_zz": 3.832, "gap_ev": {"r2scan": 3.982, "hse06": 5.048, "dielectric_dependent_pbe0": 5.916, "dielectric_dependent_pbe0_with_vibrations": 5.748}, "cations": {"Ga": {"anions_around": 4.667, "median_bond_angstrom": 1.906}, "Ta": {"anions_around": 5.556, "median_bond_angstrom": 1.945}}, "largest_force_left_ev_angstrom": 0.034, "structure_from_learned_potential": {"lattice_angstrom": [[11.634, 0.0, 0.0], [0.0, 11.634, 0.0], [0.0, 0.0, 11.634]], "sites_fractional": [["Ga", 0.1845, 0.7064, 0.342], ["Ta", 0.9536, 0.3534, 0.5669], ["O", 0.6024, 0.3008, 0.2566], ["O", 0.3805, 0.0866, 0.9525], ["Ta", 0.3738, 0.8905, 0.4164], ["O", 0.8608, 0.2346, 0.6199], ["O", 0.0654, 0.3785, 0.6775], ["Ta", 0.8368, 0.9227, 0.9335], ["O", 0.4143, 0.2767, 0.6907], ["O", 0.4003, 0.5585, 0.9593], ["Ga", 0.6938, 0.9194, 0.6522], ["O", 0.4178, 0.1368, 0.1875], ["O", 0.6921, 0.0715, 0.6156], ["O", 0.0019, 0.2368, 0.1209], ["Ta", 0.6321, 0.7332, 0.4095], ["Ta", 0.3093, 0.7224, 0.9681], ["O", 0.3892, 0.2952, 0.344], ["O", 0.3297, 0.4251, 0.1636], ["O", 0.3188, 0.8624, 0.0417], ["O", 0.2785, 0.4138, 0.4778], ["Ta", 0.6414, 0.8462, 0.116], ["O", 0.8682, 0.4131, 0.9595], ["O", 0.5933, 0.1584, 0.8135], ["O", 0.1944, 0.7293, 0.496], ["O", 0.9728, 0.8432, 0.9274], ["O", 0.2606, 0.3807, 0.8327], ["O", 0.7824, 0.2049, 0.0923], ["O", 0.2592, 0.8471, 0.2977], ["Ta", 0.7218, 0.2005, 0.7024], ["O", 0.5135, 0.9424, 0.1167], ["Ta", 0.0796, 0.9229, 0.2681], ["Ta", 0.4414, 0.1862, 0.8212], ["O", 0.2404, 0.8557, 0.6992], ["Ta", 0.5199, 0.1748, 0.314], ["Ta", 0.2632, 0.4036, 0.3145], ["O", 0.4008, 0.7678, 0.8391], ["O", 0.7114, 0.4097, 0.4048], ["O", 0.6656, 0.0839, 0.2826], ["O", 0.506, 0.434, 0.5291], ["Ta", 0.4134, 0.8873, 0.7246], ["Ta", 0.5559, 0.5701, 0.012], ["O", 0.6504, 0.622, 0.5336], ["O", 0.9713, 0.6306, 0.0163], ["O", 0.5718, 0.8845, 0.7416], ["Ta", 0.9612, 0.3408, 0.2653], ["O", 0.0694, 0.01, 0.5992], ["O", 0.8043, 0.2212, 0.8419], ["O", 0.662, 0.5457, 0.8935], ["O", 0.7273, 0.5731, 0.1008], ["O", 0.2531, 0.6463, 0.1045], ["Ta", 0.8045, 0.0953, 0.2063], ["O", 0.5214, 0.2026, 0.475], ["Ta", 0.6738, 0.452, 0.2404], ["Ta", 0.6709, 0.4619, 0.5462], ["O", 0.537, 0.7199, 0.0685], ["O", 0.2047, 0.557, 0.3046], ["Ta", 0.1078, 0.4093, 0.836], ["O", 0.8344, 0.4628, 0.5952], ["O", 0.9693, 0.4112, 0.4089], ["Ta", 0.0969, 0.5982, 0.1159], ["O", 0.0442, 0.2288, 0.496], ["O", 0.8829, 0.1984, 0.3074], ["O", 0.7472, 0.9776, 0.083], ["O", 0.429, 0.8545, 0.5683], ["O", 0.2466, 0.9587, 0.4947], ["O", 0.1258, 0.0703, 0.3333], ["O", 0.6918, 0.8424, 0.5127], ["Ta", 0.01, 0.7108, 0.8275], ["O", 0.4392, 0.3077, 0.939], ["Ta", 0.8177, 0.5611, 0.9646], ["O", 0.8244, 0.4036, 0.2073], ["O", 0.9158, 0.0678, 0.9621], ["O", 0.2364, 0.254, 0.0438], ["O", 0.0759, 0.7417, 0.2175], ["O", 0.5506, 0.4574, 0.1229], ["O", 0.4524, 0.0127, 0.3655], ["O", 0.6873, 0.8107, 0.2642], ["O", 0.1968, 0.0312, 0.1365], ["O", 0.1451, 0.2964, 0.2776], ["O", 0.6434, 0.5939, 0.311], ["Ta", 0.8994, 0.2299, 0.9704], ["Ta", 0.1456, 0.1082, 0.4936], ["Ga", 0.1478, 0.1827, 0.1525], ["O", 0.3883, 0.0459, 0.743], ["O", 0.0379, 0.2745, 0.8924], ["O", 0.7411, 0.7932, 0.9906], ["O", 0.1541, 0.4776, 0.994], ["O", 0.1661, 0.7258, 0.903], ["O", 0.8572, 0.6544, 0.8312], ["O", 0.6553, 0.3386, 0.6617], ["Ta", 0.3118, 0.3867, 0.0054], ["Ta", 0.1324, 0.8528, 0.5861], ["O", 0.9374, 0.9813, 0.2158], ["O", 0.0172, 0.7776, 0.6823], ["Ta", 0.3629, 0.0175, 0.0892], ["O", 0.0446, 0.8717, 0.409], ["Ta", 0.4014, 0.3081, 0.5269], ["O", 0.031, 0.4756, 0.1896], ["O", 0.479, 0.7598, 0.3798], ["O", 0.7956, 0.9316, 0.7823], ["O", 0.2785, 0.1859, 0.5313], ["O", 0.0628, 0.5609, 0.7979]]}, "structure_after_r2scan": {"lattice_angstrom": [[11.668, 0.103, -0.115], [0.103, 11.619, -0.052], [-0.115, -0.052, 11.275]], "sites_fractional": [["Ga", 0.2323, 0.7294, 0.2814], ["Ta", 0.9301, 0.3305, 0.5791], ["O", 0.5686, 0.2953, 0.253], ["O", 0.362, 0.0899, 0.9744], ["Ta", 0.3888, 0.8894, 0.4169], ["O", 0.8323, 0.2091, 0.6055], ["O", 0.0424, 0.3515, 0.697], ["Ta", 0.8356, 0.9336, 0.922], ["O", 0.4008, 0.2541, 0.7102], ["O", 0.4053, 0.5491, 0.9698], ["Ga", 0.6885, 0.9133, 0.6412], ["O", 0.3843, 0.1154, 0.2175], ["O", 0.6488, 0.0615, 0.61], ["O", 0.0012, 0.2493, 0.1348], ["Ta", 0.6329, 0.7229, 0.4011], ["Ta", 0.3178, 0.7065, 0.9614], ["O", 0.3676, 0.2921, 0.3595], ["O", 0.3483, 0.4434, 0.183], ["O", 0.3272, 0.8586, 0.0086], ["O", 0.278, 0.4368, 0.4902], ["Ta", 0.6404, 0.85, 0.1037], ["O", 0.9089, 0.4175, 0.9363], ["O", 0.5971, 0.1459, 0.8439], ["O", 0.2449, 0.7634, 0.4465], ["O", 0.9693, 0.8491, 0.894], ["O", 0.2464, 0.386, 0.856], ["O", 0.7782, 0.2138, 0.0871], ["O", 0.2973, 0.8811, 0.2585], ["Ta", 0.7077, 0.1759, 0.7098], ["O", 0.5098, 0.9421, 0.1159], ["Ta", 0.0793, 0.9434, 0.2484], ["Ta", 0.4424, 0.167, 0.8431], ["O", 0.2679, 0.8386, 0.6858], ["Ta", 0.5006, 0.1671, 0.3275], ["Ta", 0.2587, 0.4235, 0.3246], ["O", 0.4175, 0.729, 0.8302], ["O", 0.6824, 0.3946, 0.4245], ["O", 0.6567, 0.0972, 0.2831], ["O", 0.4893, 0.4336, 0.5715], ["Ta", 0.4371, 0.86, 0.7303], ["Ta", 0.5765, 0.571, 0.9893], ["O", 0.641, 0.611, 0.5307], ["O", 0.9731, 0.6425, 0.0034], ["O", 0.5961, 0.8471, 0.747], ["Ta", 0.9527, 0.3536, 0.2717], ["O", 0.0983, 0.0025, 0.617], ["O", 0.8155, 0.2206, 0.838], ["O", 0.6717, 0.5301, 0.8587], ["O", 0.7402, 0.6033, 0.0538], ["O", 0.2523, 0.67, 0.1165], ["Ta", 0.7939, 0.1066, 0.2075], ["O", 0.5048, 0.2055, 0.4912], ["Ta", 0.6581, 0.4301, 0.2524], ["Ta", 0.6537, 0.4532, 0.5716], ["O", 0.5417, 0.7204, 0.049], ["O", 0.1873, 0.574, 0.2958], ["Ta", 0.0894, 0.3989, 0.8538], ["O", 0.8154, 0.443, 0.6247], ["O", 0.9477, 0.4076, 0.4286], ["Ta", 0.0862, 0.6025, 0.1199], ["O", 0.022, 0.2078, 0.501], ["O", 0.8687, 0.2143, 0.3105], ["O", 0.7476, 0.9816, 0.0832], ["O", 0.4559, 0.8431, 0.5659], ["O", 0.2741, 0.9792, 0.4927], ["O", 0.1382, 0.1005, 0.316], ["O", 0.7041, 0.8307, 0.5037], ["Ta", 0.0218, 0.7107, 0.8085], ["O", 0.4385, 0.3, 0.9566], ["Ta", 0.8286, 0.5623, 0.9252], ["O", 0.807, 0.4093, 0.2072], ["O", 0.9226, 0.0659, 0.9775], ["O", 0.2413, 0.2674, 0.08], ["O", 0.0834, 0.778, 0.2068], ["O", 0.5811, 0.4563, 0.099], ["O", 0.4872, 0.0021, 0.3809], ["O", 0.6879, 0.801, 0.2528], ["O", 0.1725, 0.025, 0.12], ["O", 0.1304, 0.3322, 0.2924], ["O", 0.6465, 0.584, 0.3011], ["Ta", 0.9067, 0.2265, 0.9722], ["Ta", 0.1422, 0.1047, 0.4931], ["Ga", 0.1476, 0.1883, 0.1743], ["O", 0.4138, 0.0151, 0.7696], ["O", 0.0564, 0.25, 0.9113], ["O", 0.7319, 0.8149, 0.9608], ["O", 0.1499, 0.4848, 0.0217], ["O", 0.176, 0.7136, 0.8865], ["O", 0.8614, 0.6662, 0.8024], ["O", 0.6415, 0.3162, 0.6795], ["Ta", 0.3204, 0.389, 0.0215], ["Ta", 0.1591, 0.8538, 0.569], ["O", 0.9318, 0.9963, 0.223], ["O", 0.0485, 0.7617, 0.6543], ["Ta", 0.3454, 0.9976, 0.1026], ["O", 0.0749, 0.9177, 0.4104], ["Ta", 0.3853, 0.31, 0.5448], ["O", 0.9957, 0.5053, 0.2024], ["O", 0.4807, 0.7493, 0.3634], ["O", 0.7887, 0.9782, 0.7714], ["O", 0.2509, 0.2058, 0.546], ["O", 0.0531, 0.5509, 0.7972]]}, "run_times": ["r²SCAN and HSE06 on the channel's crystal in our DFT code (8 atoms): 8 s on 16 vCPUs (Intel Xeon).", "melt, quench and vibrations of the glass with PET-MAD, 6 runs (102 atoms): 1,835 to 2,426 s each on 4 vCPUs (AMD EPYC).", "r²SCAN relaxation of the glass in our DFT code, 6 runs (102 atoms): 229 to 603 s each on 16 vCPUs (AMD EPYC).", "levels of the glass in our DFT code, once with HSE06 and twice with dielectric-dependent PBE0, 6 runs (102 atoms): 253 to 460 s each on 16 vCPUs (AMD EPYC, Intel Xeon).", "melt and quench of the insulator on the channel with PET-MAD, 10 runs (275 atoms): 1,042 to 1,812 s each on 16 vCPUs (AMD EPYC).", "r²SCAN relaxation of the stack in our DFT code, 10 runs (371 atoms): 186 to 407 s each on 16 vCPUs (AMD EPYC, Intel Xeon)."]}